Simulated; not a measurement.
{"formula": "Cu2GaSe2S", "space_group": "Cc", "property": "electric field gradients and quadrupole couplings", "method": {"name": "r²SCAN", "program": "dft", "known_error": "In our tests on 74 crystals, 83 quadrupole couplings of various elements lay typically 10% from the measured ones, and within 25% four times in five, though small ones can be far off."}, "notes": ["The gradients are for atoms at rest. Vzz is the tensor's principal value of largest size. A coupling is the size of eQVzz/h, for the isotope's tabulated quadrupole moment Q (Stone, IAEA, INDC(NDS)-0833, 2021). A site's number counts its element's sites in the structure's order."], "caution": "Some of these results are doubtful; see the notes after them.", "values": {"sites": {"Cu1": {"Vzz_1e21_V_per_m2": 1.28, "asymmetry": 0.93, "Vzz_axis": "at 83° to its shortest bond (to S)", "isotope": "63Cu", "quadrupole_coupling_size_MHz": 6.79, "highest_NQR_line_MHz": 3.85}, "Cu2": {"Vzz_1e21_V_per_m2": 1.26, "asymmetry": 0.43, "Vzz_axis": "at 83° to its shortest bond (to S)", "isotope": "63Cu", "quadrupole_coupling_size_MHz": 6.69, "highest_NQR_line_MHz": 3.45}, "Ga": {"Vzz_1e21_V_per_m2": -2.69, "asymmetry": 0.8, "isotope": "69Ga", "quadrupole_coupling_size_MHz": 11.1, "highest_NQR_line_MHz": 6.12}, "Se1": {"Vzz_1e21_V_per_m2": -13.9, "asymmetry": 0.69}, "Se2": {"Vzz_1e21_V_per_m2": 12.1, "asymmetry": 0.33}, "S": {"Vzz_1e21_V_per_m2": 5.6, "asymmetry": 0.12, "isotope": "33S", "quadrupole_coupling_size_MHz": 9.39, "highest_NQR_line_MHz": 4.71}}}, "structure": {"cell": {"a": 6.673, "b": 11.586, "c": 6.617, "beta": 108.75}, "sites": [["Cu", "4a", 0, 0.091, 0], ["Cu", "4a", 0.0303, 0.2489, 0.4824], ["Ga", "4a", 0.0191, 0.41, 0.0077], ["Se", "4a", 0.3854, 0.0872, 0.1186], ["Se", "4a", 0.3984, 0.4149, 0.1222], ["S", "4a", 0.388, 0.2499, 0.6233]], "relaxed_in": "r²SCAN", "starting_structure": "a calculated one from the Open Quantum Materials Database"}, "ground_state": {"method": "r²SCAN", "program": "dft", "energy_above_hull_meV_per_atom": 2, "magnetic_order": "none"}, "notes_on_the_results": {"notes": ["At Cu1, a coarser mesh of k-points changes the gradient by 9%.", "At Cu2, a coarser mesh of k-points changes the gradient by 11%.", "By Löwdin's projections, Cu1's d orbitals hold 9.69 electrons, and dxy + dx²−y² − (dxz + dyz)/2 − dz² is +0.02, with z along the axis of Vzz; Cu2's d orbitals hold 9.70 electrons, and dxy + dx²−y² − (dxz + dyz)/2 − dz² is −0.02, with z along the axis of Vzz. These counts move charge from anions to cations, so they compare only between sites with like neighbours, and to about 0.03 electron. A positive imbalance makes Vzz more positive, but uneven p orbitals, which aren't counted, often outweigh it.", "At Ga, Se1, Se2 and S, a coarser mesh of k-points may change the gradient by up to a quarter, or by 0.04 × 10²¹ V/m² where it is small.", "Where the asymmetry is near 1, Vzz's sign and axis say little."]}, "run_times": {"this_property": ["r²SCAN single point with electric field gradients, 2 runs (12 atoms): 33 s (420 k-points) and 58 s (900 k-points) on 16 vCPUs (AMD EPYC).", "r²SCAN single point (12 atoms, 420 k-points): 55 s on 16 vCPUs (AMD EPYC).", "Together these used 39 vCPU-minutes."]}}